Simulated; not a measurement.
{"formula": "KRuInH6", "space_group": "P312", "property": "relaxed structure and formation energy", "method": {"name": "r²SCAN", "program": "dft", "known_error": "On compounds other than oxides and halides in our tests, it missed measured formation enthalpies by 0.06 eV per atom and volumes by 1.6% on average. Its competing phases and elements may have used any of our builds. Put on one zero, their energies agreed within 0.13 meV per atom in nine of ten, but about one magnetic run in fifty ended in another state."}, "notes": ["A learned potential took the relaxation's first steps, and DFT finished it. No distortion of lower symmetry was looked for, except any that an order of spins or orbitals brings, so the crystal may be unstable against one.", "The hull is built from a list of measured and predicted phases of these elements, in the same method. Most of those were relaxed by a learned potential and then loosely by DFT, which in a few left the potential's cell as it was.", "In our tests the cohesive energies of 22 transition metals missed by 0.4 eV per atom on average, and a compound carries its elements' errors in proportion.", "The formation energy leaves out zero-point energy, which matters with so much hydrogen.", "The formation energy is relative to bcc K, hcp Ru, tetragonal In and H₂ molecules.", "Our list of phases has no other structure of this formula, so none was compared.", "The gap in r²SCAN is typically 20 to 30% too narrow, by our tests."], "values": {"formation_energy_eV_per_atom": -0.186, "energy_above_hull_meV_per_atom": 0, "cohesive_energy_eV_per_atom": 2.8, "band_gap_eV": 2.4, "gap_is_direct": false, "least_direct_gap_eV": 2.42, "density_g_per_cm3": 3.72, "volume_Å3_per_atom": 12.94, "magnetic_order": "none", "dimensions_of_bonding": 3, "is_polar": false, "nearest_neighbours_Å": {"Ru–H": 1.68, "In–H": 2.16, "K–H": 2.53}, "neighbours": {"K": "6 H at 2.53 Å", "Ru": "6 H at 1.68 Å and 3 In at 2.72 Å [RuH₆ octahedron, angles 83 to 105°]", "In": "6 H at 2.16 Å and 3 Ru at 2.72 Å [InH₆ octahedron, angles 76 to 97°]", "H": "1 Ru at 1.68 Å, 1 In at 2.16 Å and 1 K at 2.53 Å"}, "lowest_mixture_of_other_formulas": [{"formula": "K3RuH7", "space_group": "P4_2/mnm", "share_of_atoms": 0.407, "formation_energy_eV_per_atom": -0.343, "structure_is_by_analogy": true}, {"formula": "H2", "share_of_atoms": 0.407}, {"formula": "RuIn3", "space_group": "P4_2/mnm", "share_of_atoms": 0.148, "formation_energy_eV_per_atom": -0.243, "structure_is_from": "the Materials Project"}, {"formula": "Ru", "share_of_atoms": 0.037}], "energy_above_that_mixture_meV_per_atom": -10}, "structure": {"cell": {"a": 4.713, "c": 6.056}, "sites": [["K", "1a", 0, 0, 0], ["Ru", "1d", "1/3", "2/3", 0.5], ["In", "1f", "2/3", "1/3", 0.5], ["H", "6l", 0.0823, 0.3773, 0.3212]], "relaxed_in": "r²SCAN", "before_relaxation": {"source": "a calculated one from the Alexandria database", "space_group": "P312", "cell": {"a": 4.732, "c": 5.994}, "sites": [["K", "1a", 0, 0, 0], ["Ru", "1d", "1/3", "2/3", 0.5], ["In", "1f", "2/3", "1/3", 0.5], ["H", "6l", 0.0891, 0.3773, 0.3165]]}}, "notes_on_the_results": {"notes": ["Through its 6 H, Ru shares edges with 3 In. Through its 6 H, In shares edges with 3 Ru. That count leaves out K.", "No moments survive from a start with parallel spins.", "The band gap is indirect, from a point near k = (0.67, −0.33, 0.19) to a point near k = (0.33, 0.33, 0.45). The least direct gap lies at a point near k = (0.33, 0.33, 0.45). Here k is in the reciprocal axes of the conventional cell."]}, "run_times": {"relaxation_and_ground_state": ["The learned potential PET-MAD, first guess at the structure, which DFT may not use (9 atoms): 11 s on 4 vCPUs (AMD EPYC).", "r²SCAN single point, 2 runs (9 atoms): 8 s (81 k-points, spin-polarised) and 13 s (384 k-points) on 4 vCPUs (Intel Xeon).", "r²SCAN relaxation (9 atoms, 81 k-points, 7 steps): 16 s on 4 vCPUs (Intel Xeon).", "r²SCAN single point with band energies, 2 runs (9 atoms, 81 k-points): 7 s (bands at 13 k-points) and 17 s (bands at 89 k-points) on 4 vCPUs (Intel Xeon).", "Together these used 4.8 vCPU-minutes."]}}